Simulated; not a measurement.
{"formula": "In8Te12S3", "space_group": "C2/c", "property": "relaxed structure and formation energy", "method": {"name": "r²SCAN+rVV10", "program": "dft", "known_error": "On compounds with a large volume per atom in our tests, it missed measured formation enthalpies by 0.06 eV per atom and volumes by 1.7% on average. Its competing phases and elements may have used one too. Put on one zero, their energies agreed within 0.13 meV per atom in nine of ten, but about one magnetic run in fifty ended in another state."}, "notes": ["A learned potential took the relaxation's first steps, and DFT finished it. No distortion of lower symmetry was looked for, except any that an order of spins or orbitals brings, so the crystal may be unstable against one.", "The values with spin–orbit coupling rest on a further run, with no atom moved. All the others leave it out.", "The hull is built from a list of measured and predicted phases of these elements, in the same method. Most of those were relaxed by a learned potential and then loosely by DFT, which in a few left the potential's cell as it was.", "A label such as In1 counts that element's sites, in the structure's order.", "The formation energy is relative to fcc In, trigonal Te and orthorhombic S₈.", "Our list of phases has no other structure of this formula, so none was compared.", "The gap in r²SCAN+rVV10 is typically 20 to 30% too narrow, by our tests."], "values": {"formation_energy_eV_per_atom": -0.457, "energy_above_hull_meV_per_atom": 0, "cohesive_energy_eV_per_atom": 3.09, "band_gap_eV": 1.3, "gap_is_direct": true, "least_direct_gap_eV": 1.3, "density_g_per_cm3": 5.69, "volume_Å3_per_atom": 32.31, "magnetic_order": "none", "formation_energy_with_spin_orbit_eV_per_atom": -0.454, "band_gap_with_spin_orbit_eV": 1.23, "least_direct_gap_with_spin_orbit_eV": 1.24, "dimensions_of_bonding": 3, "is_polar": false, "nearest_neighbours_Å": {"In–S": 2.49, "In–Te": 2.75}, "neighbours": {"In1, In2, In3 and In4": "1 S at 2.49 to 2.59 Å and 3 Te at 2.75 to 2.87 Å [InSTe₃, with angles of 92 to 127°]", "Te1, Te3 and Te6": "2 In at 2.82 to 2.87 Å and 1 Te at 2.91 to 2.96 Å", "Te2, Te4 and Te5": "2 In at 2.75 to 2.77 Å (86 to 95° apart)", "S1": "2 In at 2.49 Å (103° apart)", "S2": "3 In (1 at 2.50, 1 at 2.51 and 1 at 2.59 Å)"}, "shortest_distances_of_other_pairs_Å": {"In–In": 3.78}, "lowest_mixture_of_other_formulas": [{"formula": "In2Te5", "space_group": "I4/m", "share_of_atoms": 0.457, "formation_energy_eV_per_atom": -0.309, "structure_is_by_analogy": true}, {"formula": "In2Te3", "space_group": "Cc", "share_of_atoms": 0.326, "formation_energy_eV_per_atom": -0.42, "structure_is_from": "our own calculations"}, {"formula": "In2S3", "space_group": "I4_1/amd", "share_of_atoms": 0.217, "formation_energy_eV_per_atom": -0.772, "structure_is_from": "the Materials Project"}], "energy_above_that_mixture_meV_per_atom": -12}, "structure": {"cell": {"a": 14.423, "b": 14.45, "c": 14.266, "beta": 91.04}, "sites": [["In", "8f", 0.099, 0.1409, 0.3449], ["In", "8f", 0.1352, 0.4075, 0.4133], ["In", "8f", 0.1405, 0.3799, 0.1063], ["In", "8f", 0.1703, 0.0995, 0.0945], ["Te", "8f", 0.0007, 0.1009, 0.9883], ["Te", "8f", 0.0043, 0.3427, 0.9742], ["Te", "8f", 0.1008, 0.4885, 0.7489], ["Te", "8f", 0.1493, 0.0163, 0.7478], ["Te", "8f", 0.2263, 0.2489, 0.8471], ["Te", "8f", 0.2433, 0.2474, 0.6034], ["S", "4e", 0, 0.2477, 0.25], ["S", "8f", 0.2402, 0.4987, 0.0172]], "relaxed_in": "r²SCAN+rVV10", "before_relaxation": {"source": "a calculated one from the Open Quantum Materials Database", "space_group": "C2/c", "cell": {"a": 14.7, "b": 14.733, "c": 14.49, "beta": 91.27}, "sites": [["In", "8f", 0.0983, 0.1401, 0.3439], ["In", "8f", 0.1349, 0.4059, 0.4142], ["In", "8f", 0.1407, 0.3794, 0.1046], ["In", "8f", 0.1715, 0.0981, 0.096], ["Te", "8f", 0.0018, 0.1004, 0.9909], ["Te", "8f", 0.0038, 0.3391, 0.9757], ["Te", "8f", 0.1003, 0.4925, 0.7491], ["Te", "8f", 0.1535, 0.0156, 0.7496], ["Te", "8f", 0.2287, 0.2491, 0.8451], ["Te", "8f", 0.2455, 0.248, 0.6035], ["S", "4e", 0, 0.2447, 0.25], ["S", "8f", 0.2383, 0.4973, 0.0157]]}}, "notes_on_the_results": {"notes": ["Through its 3 Te and 1 S, In1 shares corners with 4 In (In–Te/S–In 86 to 103°). Through their 3 Te and 1 S, In2 to In4 each share corners with 5 In (In–S/Te–In 86 to 108°).", "The relaxed crystal is itself among the listed phases, one from OQMD.", "No moments survive from a start with parallel spins.", "The band gap is direct, at a point near k = (0.48, 0, −0.02). Here k is in the reciprocal axes of the conventional cell."]}, "run_times": {"relaxation_and_ground_state": ["The learned potential PET-MAD, first guess at the structure, which DFT may not use (46 atoms): 15 s on 4 vCPUs (AMD EPYC).", "r²SCAN+rVV10 single point, 3 runs (46 atoms): from 15 s (4 k-points) to 37 s (8 k-points, spin-polarised) on 16 vCPUs (AMD EPYC), summing to 85 s.", "r²SCAN+rVV10 relaxation (46 atoms, 8 k-points, 8 steps): 54 s on 16 vCPUs (AMD EPYC).", "r²SCAN+rVV10 single point with band energies, 3 runs (46 atoms, 8 k-points): from 33 s (bands at 15 k-points) to 58 s (bands at 35 k-points) on 16 vCPUs (AMD EPYC), summing to 2.5 min.", "r²SCAN+rVV10+SOC single point with band energies (46 atoms, 4 k-points, bands at 10 k-points): 88 s on 16 vCPUs (AMD EPYC).", "Together these used 1.7 vCPU-hours."]}}